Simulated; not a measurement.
{"formula": "CaVOSe2", "space_group": "C2/m", "property": "lattice thermal conductivity", "of": {"temperature_K": 600}, "method": {"name": "the phonons' Boltzmann equation by relaxation times, with three-phonon and isotope scattering but none by electrons or spins, and wave-like tunnelling between branches, on forces from r²SCAN", "program": "The DFT code and phono3py 4.13, with our own scripts for the force constants", "known_error": "In our tests near 300 K, some in PBEsol, crystals that were too anharmonic for this method or had imaginary modes came out at 0.3 to 4 times the measured value."}, "notes": ["The crystal is taken as perfectly ordered, and any mixing of its elements on one kind of site, as in a solid solution, would usually lower the conductivity, and greatly if their masses differ widely.", "An element's sites are numbered in the order in which the structure lists them.", "The supercells' electrons are smeared by 0.2 eV, which weakens any anomaly that comes from the Fermi surface.", "Wavevectors q are in the reciprocal axes of the conventional cell.", "The remaining notes are on the crystal's structure and ground state.", "Without a U, r²SCAN can turn an insulating sulfide or selenide with moments into a metal, as r²SCAN did GaV₄S₈ in our tests, though most such metals had no gap in HSE06 either.", "r²SCAN can give a metal moments that are too large, or that the real one lacks, and can choose the wrong order."], "caution": "Some of these results are doubtful; see the notes after them.", "values": {"conductivity_W_per_m_K": null}, "structure": {"cell": {"a": 11.48, "b": 3.693, "c": 8.596, "beta": 92.7}, "sites": [["Ca", "4i", 0.2252, 0, 0.3217], ["V", "2a", 0, 0, 0], ["V", "2d", 0, 0.5, 0.5], ["O", "4i", 0.3496, 0, 0.5509], ["Se", "4i", 0.0548, 0, 0.7075], ["Se", "4i", 0.3576, 0, 0.9465]], "relaxed_in": "r²SCAN", "starting_structure": "a calculated one, made by putting other elements into a structure from the Materials Project or the Crystallography Open Database and relaxing it with the learned potential PET-OMat"}, "ground_state": {"method": "r²SCAN", "program": "dft", "energy_above_hull_meV_per_atom": 98, "magnetic_order": "ferrimagnetic", "kind_of_order_is_decided_in_this_method": false}, "notes_on_the_results": {"notes": ["The conductivity isn't settled, since the fitted force constants give imaginary phonons, among them one of 6i cm⁻¹ at q = (1, 4/15, −3/7) (in the Brillouin zone of C2/m), with 56% of its kinetic energy on Se (54% on Se2) and 43% on V (42% on V1), which may be the fit's error or a real instability.", "With the imaginary modes simply left out, phono3py gives 1.3 W/(m K) at 600 K, as a mean over directions, with principal values from 0.97 to 1.5. That is by relaxation times and tunnelling, and without four-phonon scattering. It may be far off, and counts as no value. In our test in DFT, five real crystals with modes of up to 110i cm⁻¹ came out at 0.3 to 1.9 times their measured conductivities.", "The forces are those of the ferrimagnetic state that was calculated, at 0 K. Heat that the spins carry is left out, and so is their scattering of phonons. That scattering would lower the lattice's part, above all where the spins are disordered. In r²SCAN the crystal has no gap, or one of under 0.1 eV. Heat that electrons carry, which is most of a good metal's, is left out, and so is their scattering of phonons. In our test, InAs, InSb and black phosphorus, whose calculated gaps are under 0.1 eV, came within 13% of their measured conductivities. Cu, TiC and θ-TaN came within 15% of the lattice's part in published calculations that have that scattering, but W was 4 times as high. Al was about 2 to 3.5 times as high as published even without it. TiN, HfN, TaC and NbC, which were checked for their high values, were 4 to 9 times as high as published lattice parts.", "A separate calculation of its harmonic spectrum, by frozen waves, found no imaginary mode at its own wavevectors."]}, "run_times": {"this_property": ["Drawing of randomly displaced supercells: 2 s on 4 vCPUs (Intel Xeon).", "r²SCAN single point, 146 runs (spin-polarised): from 39 s (30 atoms, 3×3×3 k-mesh) to 6.0 min (50 atoms, 48 k-points) on 16 vCPUs (AMD EPYC), summing to 4.3 h.", "phono3py, harmonic phonons, after a fit of force constants to given forces (10 atoms, 1,050 q-points): 38 s on 16 vCPUs (AMD EPYC).", "phono3py, phonon Boltzmann transport by relaxation times with three-phonon scattering, after a fit of force constants to given forces (10 atoms, 1,050 q-points): 3.3 min on 16 vCPUs (AMD EPYC).", "Together these used 70 vCPU-hours."]}}